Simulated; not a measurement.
{"formula": "Mn2GeTe2F2", "space_group": "P-4m2", "property": "relaxed structure and formation energy", "method": {"name": "r²SCAN", "program": "dft", "known_error": "On compounds other than oxides and halides in our tests, it missed measured formation enthalpies by 0.06 eV per atom and volumes by 1.6% on average. Its competing phases and elements may have used any of our builds. Put on one zero, their energies agreed within 0.13 meV per atom in nine of ten, but about one magnetic run in fifty ended in another state."}, "notes": ["A learned potential took the relaxation's first steps, and DFT finished it. No distortion of lower symmetry was looked for, except any that an order of spins or orbitals brings, so the crystal may be unstable against one.", "The values with spin–orbit coupling rest on a further run, with no atom moved and the spins started along c. All the others leave it out.", "The hull is built from a list of measured and predicted phases of these elements, in the same method. Most of those were relaxed by a learned potential and then loosely by DFT, which in a few left the potential's cell as it was.", "In our tests the cohesive energies of 22 transition metals missed by 0.4 eV per atom on average, and a compound carries its elements' errors in proportion.", "A label such as F1 counts that element's sites, in the structure's order.", "Our list of phases has no other structure of this formula, so none was compared.", "Its gap is called direct or indirect in the zone of the magnetic cell, which is 4 times as large as the crystal's primitive cell and folds its bands.", "With spin–orbit coupling a gap in r²SCAN is usually too narrow, so it needn't be nearer the real one than the gap without.", "r²SCAN can choose the wrong magnetic order, or give one to a crystal that really has none."], "caution": "Some of these results are doubtful; see the notes after them.", "values": {"formation_energy_eV_per_atom": -1.172, "energy_above_hull_meV_per_atom": 260, "cohesive_energy_eV_per_atom": 3.55, "band_gap_eV": 0.37, "gap_is_direct": false, "least_direct_gap_eV": 0.54, "density_g_per_cm3": 5.58, "volume_Å3_per_atom": 20.24, "magnetic_order": "antiferromagnetic", "kind_of_order_is_decided_in_this_method": true, "net_moment_μB_per_formula_unit": 0.0, "formation_energy_with_spin_orbit_eV_per_atom": -1.168, "band_gap_with_spin_orbit_eV": 0.2, "dimensions_of_bonding": 3, "is_polar": false, "nearest_neighbours_Å": {"Mn–F": 2.27, "Ge–Te": 2.83}, "neighbours": {"Mn": "4 F at 2.27 Å and 4 Te at 3.10 Å [MnF₄Te₄ square antiprism]", "Ge": "4 Te at 2.83 Å [GeTe₄, with angles of 85 and 123°]", "Te": "2 Ge at 2.83 Å and 4 Mn at 3.10 Å", "F1": "4 Mn at 2.27 Å", "F2": "4 Mn at 2.27 Å"}, "shortest_distances_of_other_pairs_Å": {"Mn–Mn": 3.66, "Ge–Ge": 3.82}, "lowest_mixture_of_other_formulas": [{"formula": "MnF2", "space_group": "P4_2/mnm", "share_of_atoms": 0.429, "formation_energy_eV_per_atom": -2.892, "structure_is_from": "the Materials Project"}, {"formula": "MnTe", "space_group": "P4/nmm", "share_of_atoms": 0.286, "formation_energy_eV_per_atom": -0.607, "structure_is_from": "our own calculations"}, {"formula": "GeTe", "space_group": "R-3m", "share_of_atoms": 0.286, "formation_energy_eV_per_atom": -0.066, "structure_is_from": "Alexandria"}], "energy_above_that_mixture_meV_per_atom": 260}, "structure": {"cell": {"a": 3.82, "c": 9.707}, "sites": [["Mn", "2g", 0, 0.5, 0.3731], ["Ge", "1a", 0, 0, 0], ["Te", "2g", 0, 0.5, 0.7846], ["F", "1c", 0.5, 0.5, 0.5], ["F", "1d", 0, 0, 0.5]], "relaxed_in": "r²SCAN", "before_relaxation": {"source": "a calculated one from the Open Quantum Materials Database", "space_group": "P-4m2", "cell": {"a": 3.772, "c": 9.68}, "sites": [["Mn", "2g", 0, 0.5, 0.3691], ["Ge", "1a", 0, 0, 0], ["Te", "2g", 0, 0.5, 0.7841], ["F", "1c", 0.5, 0.5, 0.5], ["F", "1d", 0, 0, 0.5]]}}, "notes_on_the_results": {"notes": ["Through its 4 Te and 4 F, Mn shares faces with 4 Mn, edges with 4 Mn and 2 Ge, and corners with 4 Mn and 4 Ge. Through its 4 Te, Ge shares edges with 4 Mn, and corners with 8 Mn and 4 Ge (Ge–Te–Ge 85°).", "The formation energy is relative to antiferromagnetic δ-Mn (lower in r²SCAN than its usual form), diamond Ge, trigonal Te and F₂ molecules.", "The MnTe in the mixture lies 49 meV per atom below its usual form, which is in space group P6_3/mmc (COD 1537607).", "Its band edges weren't searched for again with spin–orbit coupling, so its gap with that may be too wide.", "Without a U, the gap in r²SCAN of a compound with moments on an open d shell can be several times too narrow."]}, "run_times": {"relaxation_and_ground_state": ["The learned potential PET-OMat, first guess at the structure, which DFT may not use (7 atoms): 8 s on 4 vCPUs (AMD EPYC).", "r²SCAN single point, 8 runs (spin-polarised): from 14 s (7 atoms, 72 k-points) to 28 s (7 atoms, 600 k-points) on 4 vCPUs (AMD EPYC), summing to 2.8 min.", "r²SCAN single point, 6 runs (spin-polarised): from 9 s (14 atoms, 150 k-points, light settings) to 33 s (28 atoms, 150 k-points) on 16 vCPUs (AMD EPYC), summing to 1.9 min.", "r²SCAN relaxation, 3 runs (spin-polarised, 5 steps): from 13 s (7 atoms, 256 k-points) to 49 s (28 atoms, 150 k-points) on 16 vCPUs (AMD EPYC), summing to 86 s.", "r²SCAN single point with band energies, 4 runs (28 atoms, spin-polarised): from 24 s (36 k-points, bands at 11 k-points) to 1.8 min (150 k-points, bands at 44 k-points) on 16 vCPUs (AMD EPYC), summing to 3.5 min.", "r²SCAN+SOC single point with band energies (28 atoms, 36 k-points, bands at 11 k-points): 41 s on 16 vCPUs (AMD EPYC).", "Together these used 2.2 vCPU-hours."]}}